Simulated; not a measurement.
{"formula": "La2Ag3Sn6", "space_group": "Cmcm", "property": "electric field gradients and quadrupole couplings", "method": {"name": "r²SCAN", "program": "dft", "known_error": "In our tests on 74 crystals, 83 quadrupole couplings of various elements lay typically 10% from the measured ones, and within 25% four times in five, though small ones can be far off."}, "notes": ["The gradients are for atoms at rest. Vzz is the tensor's principal value of largest size. A coupling is the size of eQVzz/h, for the isotope's tabulated quadrupole moment Q (Stone, IAEA, INDC(NDS)-0833, 2021). A site's number counts its element's sites in the structure's order.", "Spin–orbit coupling is left out, which can move the gradients at and beside Sn. In our tests it moved some heavy elements' by next to nothing, and Bi's in Bi₂Se₃ by over half."], "caution": "Some of these results are doubtful; see the notes after them.", "values": {"sites": {"La1": {"Vzz_1e21_V_per_m2": -3.19, "asymmetry": 0.98, "isotope": "139La", "quadrupole_coupling_size_MHz": 15.9, "highest_NQR_line_MHz": 3.05}, "La2": {"Vzz_1e21_V_per_m2": -2.3, "asymmetry": 0.24, "Vzz_axis": "along c", "isotope": "139La", "quadrupole_coupling_size_MHz": 11.4, "highest_NQR_line_MHz": 2.44}, "Ag1": {"Vzz_1e21_V_per_m2": -0.37, "asymmetry": 0.03}, "Ag2": {"Vzz_1e21_V_per_m2": 1.32, "asymmetry": 0.5}, "Sn1": {"Vzz_1e21_V_per_m2": 15.7, "asymmetry": 0.02}, "Sn2": {"Vzz_1e21_V_per_m2": -3.23, "asymmetry": 0.45}, "Sn3": {"Vzz_1e21_V_per_m2": -9.3, "asymmetry": 0.12}}}, "structure": {"cell": {"a": 6.577, "b": 26.444, "c": 6.555}, "sites": [["La", "4c", 0, 0.0968, 0.25], ["La", "4c", 0, 0.4013, 0.25], ["Ag", "4c", 0, 0.8466, 0.25], ["Ag", "8e", 0.2759, 0, 0], ["Sn", "4c", 0, 0.5687, 0.25], ["Sn", "4c", 0, 0.9496, 0.25], ["Sn", "16h", 0.2238, 0.3037, 0.5266]], "relaxed_in": "r²SCAN", "starting_structure": "a guess, made by putting other elements into another crystal's structure, and relaxing or resizing it with learned potentials"}, "ground_state": {"method": "r²SCAN", "program": "dft", "energy_above_hull_meV_per_atom": 0, "magnetic_order": "none"}, "notes_on_the_results": {"notes": ["At Ag1, Ag2, Sn1, Sn2 and Sn3, a coarser mesh of k-points may change the gradient by up to a quarter, or by 0.04 × 10²¹ V/m² where it is small.", "Where the asymmetry is near 1, Vzz's sign and axis say little."]}, "run_times": {"this_property": ["r²SCAN single point with electric field gradients, 2 runs (22 atoms): 34 s (360 k-points) and 85 s (160 k-points) on 16 vCPUs (Intel Xeon)."]}}